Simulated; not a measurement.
{"formula": "LiMnI3", "space_group": "C2/m", "property": "magnetic ordering temperature, exchange couplings and magnons", "method": {"name": "r²SCAN+U+rVV10 (U = 1.7 eV on Mn) fit to collinear orders' energies, with a classical Monte Carlo", "program": "The DFT code and UppASD 6.0.2", "known_error": "On oxides and fluorides with a U it was mostly too low, and came within a quarter of the measured ordering temperature for 7 of 9 in our first test but only 1 of 11 in a second, where it gave 0.1 to 2 times the measured one, and it was far too high for a ferromagnetic iodide."}, "notes": ["The couplings are from the energies of collinear orders, with the relaxed crystal held. 16 runs were made, in cells of up to 20 atoms. The k-meshes have 16 to 36 points.", "The Curie–Weiss temperature is much rougher than an ordering temperature, and can have the wrong sign where couplings compete.", "A coupling's neighbours are the number of such pairs that an atom of its first site has, on average.", "With the same couplings, quantum spins S would have mean-field and Curie–Weiss temperatures (S + 1)/S times as large as these classical ones.", "With a U the couplings and magnons may still be too strong. Classical spins order too low, which can hide that in the temperature.", "The values leave out spin–orbit coupling.", "The remaining notes are on the crystal's structure and ground state.", "In our tests on five chlorides and bromides, the gap in r²SCAN with a U was up to 1.5 eV too narrow.", "With spin–orbit coupling a gap in r²SCAN+U+rVV10 is usually too narrow, so it needn't be nearer the real one than the gap without.", "r²SCAN+U+rVV10 can choose the wrong magnetic order, or give one to a crystal that really has none."], "caution": "Some of these results are doubtful; see the notes after them.", "structure": {"cell": {"a": 14.365, "b": 4.244, "c": 11.708, "beta": 94.16}, "sites": [["Li", "4i", 0.1546, 0, 0.3985], ["Mn", "4i", 0.4267, 0, 0.2064], ["I", "4i", 0.1345, 0, 0.9226], ["I", "4i", 0.354, 0, 0.4166], ["I", "4i", 0.3853, 0, 0.7594]], "relaxed_in": "r²SCAN+U+rVV10 (U = 1.7 eV on Mn)", "starting_structure": "a calculated one from the Alexandria database"}, "values": {"neel_temperature_K": 11, "mean_field_temperature_K": 76, "curie_weiss_temperature_K": -77, "model_keeps_the_order": true, "magnon_bandwidth_meV": 7.9, "fastest_magnon_speed_km_per_s": 5.0, "mean_spins_with_what_they_induce_μB": {"Mn": 5.0}, "chief_couplings": [{"pair": "Mn–Mn", "distance_Å": 4.24, "neighbours": 2, "spins": "opposed", "J_meV": -9.5}, {"pair": "Mn–Mn", "distance_Å": 5.41, "neighbours": 1, "spins": "opposed", "J_meV": -0.15}, {"pair": "Mn–Mn", "distance_Å": 7.04, "neighbours": 1, "spins": "opposed", "J_meV": -0.7}, {"pair": "Mn–Mn", "distance_Å": 7.08, "neighbours": 2, "spins": "half opposed", "J_meV": -0.1}]}, "ground_state": {"method": "r²SCAN+U+rVV10", "program": "dft", "energy_above_hull_meV_per_atom": 57, "magnetic_order": "antiferromagnetic"}, "notes_on_the_results": {"notes": ["They are fitted to E = −Σ J e·e over pairs of unit vectors, so a positive J favours parallel spins. There are 7 couplings, out to 8.2 Å, which take in those of longer bonds. Of the couplings, 3 are too small to tell from none, and taken as none. The model lacks a coupling between spins two steps apart along a row of neighbours, at 8.5 Å, which no order in a merely doubled cell can show. The fit misses the energies by 0.10 meV per spin, where those energies span 20 meV per spin.", "All of one atom's couplings add up to: Mn +19.7 meV. In such a sum each counts as positive where it favours this order. In the model, parallel spins lie 20 meV per spin above this order, with the structure held.", "In the model this order is stable against every small turn, so no spiral, canting or other order lies lower. But the coupling that the model lacks, two steps along a row, can turn such an order into a spiral, and usually lowers the ordering temperature. So a spiral isn't ruled out for the crystal.", "In one direction its order has next to no stiffness, since its layers or chains are hardly coupled or since couplings cancel, and a lone layer or chain of such spins never quite orders. So the Monte Carlo's figure is only an estimate: the temperature at which the order spreads across the finite sample that was simulated, or across one of its layers. Whether and where the real crystal orders would depend on its anisotropy and on quantum fluctuations, which are left out.", "The magnons are from linear spin-wave theory without anisotropy. The long waves' speed in the slowest direction couldn't be settled.", "The remaining notes are on the crystal's structure and ground state.", "Learned potentials relaxed some other structures of this formula and put them higher, and DFT didn't calculate them, so one may still be lower.", "The ground state's band edges weren't searched for again with spin–orbit coupling, so its gap with that may be too wide."]}, "run_times": {"this_property": ["r²SCAN+U+rVV10 single point, 14 runs (20 atoms, spin-polarised): from 8 s (16 k-points) to 28 s (18 k-points) on 16 vCPUs, summing to 3.0 min.", "r²SCAN+U+rVV10 single point, 2 runs (10 atoms, 36 k-points, spin-polarised): 22 to 29 s each on 4 vCPUs (Intel Xeon).", "UppASD, classical Heisenberg Monte Carlo temperature scan with the model's ground state and spin waves (4 spins and 12 couplings per cell, supercells of some thousands of spins): 26 s on 16 vCPUs (AMD EPYC).", "Together these used 59 vCPU-minutes."]}}